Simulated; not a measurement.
{"formula": "NaMnGe2Cl8", "space_group": "P-1", "property": "band gap", "method": {"name": "HSE06, without phonons or spin–orbit coupling", "program": "dft", "known_error": "In our tests on 44 magnetic insulators of 3d metals, HSE06 missed the measured gap, mostly an edge of absorption, by 0.7 eV on average, and was usually too wide."}, "notes": ["Whether the gap is direct is judged in the zone of the magnetic cell, which is twice as large as the crystal's primitive cell and folds its bands.", "The remaining notes are on the crystal's structure and ground state.", "r²SCAN+U+rVV10 can choose the wrong magnetic order, or give one to a crystal that really has none."], "structure": {"cell": {"a": 5.935, "b": 6.599, "c": 7.73, "alpha": 92.76, "beta": 93, "gamma": 91.89}, "sites": [["Na", "1a", 0, 0, 0], ["Mn", "1b", 0, 0, 0.5], ["Ge", "2i", 0.4801, 0.5762, 0.2525], ["Cl", "2i", 0.1993, 0.1681, 0.3013], ["Cl", "2i", 0.2138, 0.7052, 0.4616], ["Cl", "2i", 0.2573, 0.6439, 0.0113], ["Cl", "2i", 0.2949, 0.1228, 0.7597]], "relaxed_in": "r²SCAN+U+rVV10 (U = 1.7 eV on Mn)", "starting_structure": "a calculated one from the Alexandria database"}, "values": {"band_gap_eV": 1.21, "gap_type": "indirect", "least_direct_gap_eV": 1.24, "sizes_of_the_largest_moments_within_atomic_spheres_μB": {"Mn": 3.85}}, "ground_state": {"method": "r²SCAN+U+rVV10", "program": "dft", "energy_above_hull_meV_per_atom": 129, "band_gap_eV": 0.62, "magnetic_order": "antiferromagnetic"}, "run_times": {"this_property": ["HSE06 single point with band energies (24 atoms, 12 k-points, bands at 8 k-points, spin-polarised): 49 s on 32 vCPUs (Intel Xeon)."]}}